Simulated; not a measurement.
{"material": "amorphous SiO₂/largely crystalline HfO₂ with an oxide layer of 75% La and 25% Zr", "family": "dipole layers between amorphous silica and largely crystalline hafnia", "design": {"dopant": "La", "codopant": "Zr", "share": 25}, "added_cations_1e14_per_cm2": {"La": 5.44, "Zr": 1.81}, "method": "Learned potentials made this structure. NEP89 quenched the two films, and PET-MAD relaxed them, and then, with every mass set to 25 u, melted the middle of the stack at 5000 K, held it at 3200 K for 4.5 ps, cooled it to 1400 K in 9 ps and then to 100 K, and relaxed it. r²SCAN at 500 eV (PAW, Γ point, dipole correction) then relaxed it for up to 12 steps, towards 0.12 eV/Å. Atoms tagged 0 stayed where the potentials put them, and those tagged 2 moved as one body. The undoped stacks' and crystalline oxides' values were calculated beforehand in the DFT code, with the same PAW files. A threshold shift is the vacuum step of a blank, which is the same stack with a layer of HfO₂, less this stack's.", "check_against_measurements": "This method missed its check: for six elements, differences between mean shifts were 0.32 V off, where 0.25 was allowed and predicting no change gives 0.44. That supports a large change's direction, and not its size. The other quantities are unchecked. No measured shift was compared for Zr.", "limits": "There is no silicon channel, gate metal or fixed charge, and the layer was put at the interface by hand. The potentials have no explicit long-range electrostatics. PET-MAD's energies favour large dipoles more than r²SCAN's do, so it probably exaggerates differences between layers. The slab's free faces can set its gap. The melt's height is fixed by an assumed volume for each oxide, which the added thickness mostly repeats.", "note": "This is one small glass. Its step scatters from glass to glass by 0.6 to 1.2 V, depending on the layer, so only the mean of many is a prediction. A state's shares are as the DFT code divides it among the atoms, and another division would give other shares.", "zero_of_the_shifts": "The blank only adds HfO₂ to HfO₂, which should shift nothing, yet its vacuum step lies 0.26 ± 0.05 V from that of the stack with no layer, for an unknown cause. So the zero of these shifts is unsure by about that much, and those from the blank were mostly more negative than the measured ones.", "threshold_shift_of_all_cells_V": {"mean": -0.582, "standard_error": 0.071, "cells": 128, "mean_from_the_stack_with_no_layer": -0.317}, "r2SCAN": {"vacuum_step_hafnia_less_silica_eV": 0.569, "slab_gap_eV": 1.726, "highest_filled_state_shares": {"Si": 0.0, "O": 0.95, "Hf": 0.05, "La": 0.0, "Zr": 0.0}, "lowest_empty_state_shares": {"Si": 0.52, "O": 0.48, "Hf": 0.0, "La": 0.0, "Zr": 0.0}, "threshold_shift_V": -2.078, "largest_force_left_eV_per_angstrom": 0.055, "dopants": {"La": {"effective_coordination_number": 5.28, "oxygen_bond_angstrom": 2.419, "share_of_its_oxygens_on_Si": 0.52, "share_of_its_oxygens_on_Hf": 0.55}, "Zr": {"effective_coordination_number": 5.74, "oxygen_bond_angstrom": 2.113, "share_of_its_oxygens_on_Si": 0.42, "share_of_its_oxygens_on_Hf": 0.5}}, "Si_O_Si_bridges": 40, "oxygens_on_one_Si": 15, "O_O_bonds": 0}, "structure_from_the_learned_potentials": {"cell_angstrom": [10.5, 10.5, 30.0], "elements": "Si O O O O O O Si O Si O O Si O Si Si O O O O O O O Si O Si Si Si O Si O O Si O Si O O O Si Si O O O O O O Si Si O O O O O O Si Si O O O O O Si Si O O O O Si O Si O Si O Hf Hf O Hf Hf Hf O O Hf Hf O O Hf Hf O Hf O O O O O O O Hf O Hf Hf O O O Hf O O O O O O Hf O O Hf O O O Hf O O O Hf O O O Hf O Hf O O O O O O O Hf Hf O Hf Hf O O O O O La La La Zr O O O La O Zr O O O O La O O La O O", "tags": "000101010101000101100110101010011100000101101001111000110010110010111110122221212221221211212122211112212211221111111222222112211121212112212111111111111111111111111", "positions_angstrom": [[4.192, 7.309, 6.555], [10.113, 2.678, 7.231], [5.676, 0.878, 5.433], [2.672, 1.455, 15.62], [7.445, 2.252, 6.938], [1.816, 8.88, 11.601], [2.158, 2.069, 6.709], [5.362, 9.972, 11.224], [2.629, 6.923, 6.327], [1.836, 0.181, 15.007], [1.363, 6.406, 8.655], [1.821, 6.219, 11.211], [7.486, 5.762, 8.889], [6.693, 7.176, 8.776], [5.198, 10.013, 6.252], [8.001, 0.365, 10.005], [8.448, 8.192, 6.688], [7.452, 5.242, 10.405], [8.171, 5.928, 12.804], [10.499, 6.681, 6.288], [5.989, 3.708, 5.565], [4.075, 6.11, 9.913], [10.458, 7.292, 12.625], [3.377, 1.341, 7.505], [9.132, 7.452, 14.854], [1.363, 6.176, 7.027], [7.743, 7.811, 15.73], [5.959, 2.256, 6.315], [6.035, 9.921, 12.669], [1.162, 3.162, 7.391], [6.44, 9.789, 7.273], [10.354, 3.223, 12.385], [2.475, 6.139, 9.789], [8.748, 0.484, 11.41], [8.837, 1.728, 7.535], [5.156, 6.067, 6.195], [8.263, 9.516, 9.091], [6.666, 4.734, 7.935], [5.213, 7.354, 9.393], [0.174, 3.629, 13.91], [4.788, 8.552, 5.649], [6.353, 0.358, 10.265], [5.645, 5.181, 12.455], [4.737, 2.256, 7.415], [8.01, 0.512, 14.121], [1.644, 3.34, 8.946], [6.424, 5.077, 6.341], [6.616, 10.134, 14.174], [5.708, 0.461, 15.193], [1.895, 0.283, 13.378], [1.744, 3.612, 14.269], [8.926, 6.031, 8.206], [8.643, 1.626, 9.143], [3.774, 10.405, 6.921], [2.267, 10.461, 11.854], [7.156, 4.912, 12.007], [4.245, 7.67, 8.152], [7.83, 5.786, 5.84], [5.218, 8.453, 10.555], [1.404, 4.589, 6.704], [2.516, 6.964, 13.506], [9.446, 6.484, 13.599], [8.938, 6.659, 6.695], [8.978, 0.225, 6.923], [8.025, 8.77, 16.986], [2.813, 1.052, 9.002], [3.104, 3.247, 11.008], [2.291, 2.23, 10.07], [1.491, 1.122, 11.009], [1.538, 7.471, 12.362], [7.502, 3.353, 12.342], [8.029, 9.513, 7.481], [6.056, 9.633, 18.901], [9.601, 1.368, 24.141], [4.354, 9.201, 23.04], [0.855, 7.762, 24.564], [6.102, 1.366, 24.141], [0.881, 3.008, 19.176], [9.601, 6.617, 24.14], [2.75, 6.972, 18.817], [2.603, 8.084, 22.747], [7.851, 9.204, 23.043], [2.603, 6.614, 24.137], [4.38, 6.711, 20.718], [0.849, 5.321, 24.506], [0.852, 3.95, 23.038], [9.545, 5.682, 20.483], [7.847, 5.324, 24.513], [2.551, 0.312, 20.409], [0.872, 9.467, 20.874], [7.854, 2.516, 24.567], [9.686, 9.528, 18.877], [6.103, 2.836, 22.751], [2.599, 9.517, 18.837], [7.854, 7.765, 24.567], [4.352, 7.762, 24.566], [7.851, 3.954, 23.041], [9.591, 4.322, 18.975], [7.817, 8.294, 19.116], [6.115, 0.399, 20.454], [7.91, 1.484, 20.611], [2.603, 2.834, 22.746], [4.35, 2.513, 24.565], [4.409, 8.162, 19.215], [7.848, 0.074, 24.515], [9.59, 0.115, 22.556], [4.31, 1.453, 20.659], [7.362, 6.293, 16.185], [0.855, 2.512, 24.565], [2.598, 0.11, 22.555], [2.635, 5.628, 20.409], [7.854, 9.472, 20.832], [6.074, 4.345, 18.854], [4.326, 2.938, 19.261], [4.331, 9.452, 20.882], [9.646, 2.615, 14.671], [0.841, 1.51, 20.616], [0.853, 9.2, 23.039], [9.601, 8.088, 22.752], [6.098, 0.113, 22.555], [0.849, 0.071, 24.508], [4.352, 3.951, 23.038], [2.599, 5.36, 22.554], [0.874, 3.638, 17.079], [6.093, 1.8, 18.897], [6.103, 6.614, 24.14], [6.096, 5.363, 22.554], [6.139, 5.665, 20.452], [2.663, 4.261, 18.912], [0.835, 6.744, 20.476], [4.353, 0.071, 24.511], [7.818, 4.229, 20.859], [6.104, 8.087, 22.752], [3.85, 0.024, 11.44], [9.59, 5.364, 22.554], [7.846, 2.964, 19.164], [9.653, 0.344, 20.408], [9.602, 2.838, 22.752], [2.603, 1.365, 24.138], [2.631, 3.355, 16.206], [4.352, 5.32, 24.51], [3.769, 4.869, 15.397], [4.371, 4.205, 20.893], [0.879, 4.221, 20.864], [6.16, 7.063, 18.92], [4.369, 0.142, 16.949], [2.897, 7.233, 16.073], [3.472, 4.713, 12.86], [8.789, 1.938, 12.783], [0.352, 0.152, 15.585], [7.886, 3.155, 17.07], [2.586, 1.748, 18.798], [6.063, 4.389, 16.478], [0.819, 7.258, 17.069], [0.859, 8.139, 18.96], [7.856, 6.799, 20.723], [6.796, 8.586, 14.672], [9.407, 6.947, 18.788], [9.623, 1.765, 18.732], [9.775, 5.518, 16.908], [10.22, 5.2, 14.29], [2.752, 9.454, 15.482], [9.01, 0.916, 16.461], [4.375, 2.879, 17.138], [4.487, 8.316, 17.157]]}, "structure_after_r2SCAN": {"cell_angstrom": [10.5, 10.5, 30.0], "elements": "Si O O O O O O Si O Si O O Si O Si Si O O O O O O O Si O Si Si Si O Si O O Si O Si O O O Si Si O O O O O O Si Si O O O O O O Si Si O O O O O Si Si O O O O Si O Si O Si O Hf Hf O Hf Hf Hf O O Hf Hf O O Hf Hf O Hf O O O O O O O Hf O Hf Hf O O O Hf O O O O O O Hf O O Hf O O O Hf O O O Hf O O O Hf O Hf O O O O O O O Hf Hf O Hf Hf O O O O O La La La Zr O O O La O Zr O O O O La O O La O O", "tags": "000101010101000101100110101010011100000101101001111000110010110010111110122221212221221211212122211112212211221111111222222112211121212112212111111111111111111111111", "positions_angstrom": [[4.192, 7.309, 6.555], [10.113, 2.678, 7.231], [5.676, 0.878, 5.433], [2.788, 1.368, 15.598], [7.445, 2.252, 6.938], [1.938, 8.851, 11.549], [2.158, 2.069, 6.709], [5.421, 9.966, 11.225], [2.629, 6.923, 6.327], [1.995, 0.078, 14.976], [1.363, 6.406, 8.655], [1.873, 6.184, 11.187], [7.486, 5.762, 8.889], [6.693, 7.176, 8.776], [5.198, 10.013, 6.252], [8.023, 0.36, 10.011], [8.448, 8.192, 6.688], [7.51, 5.2, 10.379], [8.343, 5.859, 12.741], [10.499, 6.681, 6.288], [5.989, 3.708, 5.565], [4.113, 6.084, 9.881], [10.584, 7.286, 12.611], [3.377, 1.341, 7.505], [9.294, 7.349, 14.824], [1.363, 6.176, 7.027], [7.893, 7.721, 15.666], [5.959, 2.256, 6.315], [6.144, 9.87, 12.635], [1.162, 3.162, 7.391], [6.44, 9.789, 7.273], [10.486, 3.152, 12.31], [2.503, 6.061, 9.765], [8.822, 0.422, 11.38], [8.837, 1.728, 7.535], [5.156, 6.067, 6.195], [8.263, 9.516, 9.091], [6.666, 4.734, 7.935], [5.213, 7.354, 9.393], [0.353, 3.537, 13.835], [4.788, 8.552, 5.649], [6.384, 0.371, 10.258], [5.799, 5.144, 12.461], [4.737, 2.256, 7.415], [8.176, 0.418, 14.079], [1.644, 3.34, 8.946], [6.424, 5.077, 6.341], [6.774, 10.057, 14.128], [5.87, 0.387, 15.14], [1.977, 0.241, 13.351], [1.925, 3.522, 14.184], [8.926, 6.031, 8.206], [8.643, 1.626, 9.143], [3.774, 10.405, 6.921], [2.348, 10.435, 11.834], [7.294, 4.852, 11.99], [4.245, 7.67, 8.152], [7.83, 5.786, 5.84], [5.227, 8.458, 10.542], [1.404, 4.589, 6.704], [2.659, 6.938, 13.448], [9.608, 6.408, 13.556], [8.938, 6.659, 6.695], [8.978, 0.225, 6.923], [8.194, 8.698, 16.901], [2.813, 1.052, 9.002], [3.156, 3.276, 10.952], [2.316, 2.234, 10.08], [1.55, 1.104, 11.014], [1.657, 7.448, 12.326], [7.642, 3.291, 12.316], [8.029, 9.513, 7.481], [6.287, 9.556, 18.819], [9.845, 1.282, 24.039], [4.597, 9.115, 22.938], [1.098, 7.676, 24.463], [6.346, 1.28, 24.04], [1.108, 2.929, 19.095], [9.845, 6.531, 24.038], [2.977, 6.906, 18.732], [2.847, 7.999, 22.646], [8.095, 9.118, 22.942], [2.847, 6.528, 24.035], [4.615, 6.63, 20.628], [1.093, 5.236, 24.405], [1.096, 3.865, 22.937], [9.774, 5.612, 20.4], [8.091, 5.238, 24.412], [2.782, 0.233, 20.315], [1.102, 9.38, 20.754], [8.097, 2.43, 24.466], [9.906, 9.477, 18.75], [6.346, 2.751, 22.65], [2.84, 9.45, 18.728], [8.097, 7.68, 24.466], [4.596, 7.677, 24.464], [8.095, 3.868, 22.94], [9.818, 4.248, 18.893], [8.038, 8.214, 19.043], [6.346, 0.324, 20.364], [8.145, 1.413, 20.511], [2.846, 2.748, 22.645], [4.594, 2.427, 24.464], [4.649, 8.076, 19.137], [8.091, -0.011, 24.414], [9.834, 0.029, 22.455], [4.54, 1.377, 20.56], [7.513, 6.21, 16.122], [1.099, 2.427, 24.463], [2.842, 0.024, 22.453], [2.872, 5.547, 20.31], [8.102, 9.399, 20.735], [6.306, 4.261, 18.745], [4.563, 2.86, 19.173], [4.565, 9.375, 20.782], [9.856, 2.505, 14.607], [1.074, 1.434, 20.526], [1.097, 9.115, 22.938], [9.845, 8.003, 22.65], [6.341, 0.028, 22.454], [1.093, -0.014, 24.407], [4.596, 3.866, 22.937], [2.843, 5.274, 22.453], [1.083, 3.589, 16.995], [6.321, 1.716, 18.803], [6.346, 6.528, 24.039], [6.34, 5.277, 22.452], [6.37, 5.581, 20.358], [2.903, 4.189, 18.795], [1.07, 6.662, 20.382], [4.597, -0.014, 24.41], [8.049, 4.155, 20.756], [6.347, 8.002, 22.651], [3.931, 0.057, 11.438], [9.834, 5.278, 22.453], [8.073, 2.889, 19.078], [9.887, 0.265, 20.314], [9.846, 2.753, 22.65], [2.846, 1.279, 24.037], [2.822, 3.273, 16.138], [4.596, 5.235, 24.408], [3.952, 4.798, 15.309], [4.613, 4.126, 20.787], [1.128, 4.142, 20.759], [6.398, 6.982, 18.841], [4.532, 0.073, 16.915], [3.126, 7.165, 16.024], [3.624, 4.715, 12.855], [8.941, 1.868, 12.766], [0.519, -0.031, 15.558], [8.114, 3.044, 16.979], [2.818, 1.671, 18.708], [6.284, 4.242, 16.359], [1.042, 7.158, 16.984], [1.086, 8.058, 18.877], [8.088, 6.728, 20.642], [6.971, 8.495, 14.579], [9.641, 6.888, 18.71], [9.86, 1.691, 18.648], [9.974, 5.448, 16.843], [10.393, 5.111, 14.207], [2.966, 9.375, 15.386], [9.208, 0.746, 16.475], [4.578, 2.787, 17.032], [4.734, 8.24, 17.075]]}, "run_times": ["melt and quench of 2 cells with the learned potential PET-MAD, 64 runs (165 atoms): 2,070 to 5,464 s each on 4 vCPUs (AMD EPYC, Intel Xeon).", "r²SCAN relaxation, 128 runs (165 atoms): 116 to 907 s each on 16 vCPUs (AMD EPYC, Intel Xeon).", "HSE06 single point, 4 runs (165 atoms): 551 to 879 s each on 16 vCPUs (AMD EPYC, Intel Xeon)."]}